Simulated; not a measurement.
{"formula": "Cu2ZnSiTe2S2", "space_group": "C2", "property": "dielectric response", "method": {"name": "r²SCAN perturbation theory, at 0 K", "program": "dft"}, "notes": ["In our tests on crystals that have gaps under 1.5 eV and no Pb or Bi, the electronic permittivity was up to 40% off.", "Our six compounds of Cu had electronic permittivities 15 to 38% too high.", "The indices and the reflectance, at normal incidence, hold well below the gap and above the vibrations, and the polarisability is by Clausius and Mossotti's relation. A single permittivity is a mean over directions, and the single index and the reflectance follow from the mean electronic permittivity. The principal indices are listed lowest first, and the birefringence is their spread.", "Tensors have x along a and y in the plane of a and b, and a Born tensor is that of the atom at its site's listed position, with a row for each direction of the field.", "The listed frequencies are harmonic, at Γ and transverse, with each degenerate set given once. Stability away from Γ wasn't calculated.", "The static permittivity is for a cell that keeps its shape, so it leaves out any part from a piezoelectric strain.", "The values leave out spin–orbit coupling.", "The remaining notes are on the crystal's structure and ground state.", "r²SCAN puts Cu's and Ag's filled d levels too high, so such a compound's gap is typically 0.6 to 1.1 eV too narrow, and can close."], "caution": "Some of these results are doubtful; see the notes after them.", "structure": {"cell": {"a": 12.405, "b": 5.602, "c": 5.575, "beta": 115.35}, "sites": [["Cu", "4c", 0.2496, 0, 0.3062], ["Zn", "2a", 0, 0.4745, 0], ["Si", "2b", 0, 0.0402, 0.5], ["Te", "4c", 0.1335, 0.7689, 0.871], ["S", "4c", 0.1192, 0.245, 0.383]], "relaxed_in": "r²SCAN", "starting_structure": "a calculated one from the Open Quantum Materials Database"}, "values": {"static_permittivity": 11.1, "electronic_permittivity": 8.79, "ionic_permittivity": 2.28, "refractive_index": 2.96, "principal_refractive_indices": [2.899, 2.939, 3.052], "birefringence": 0.153, "reflectance_below_the_gap": 0.245, "electronic_polarisability_Å3_per_formula_unit": 30.2, "static_permittivity_tensor": [[10.8, 0, -0.1], [0, 11.4, 0], [-0.1, 0, 11.0]], "electronic_permittivity_tensor": [[9.03, 0, 0.42], [0, 8.64, 0], [0.42, 0, 8.69]], "born_charges_e": [{"site": "Cu", "mean": 0.74, "tensor": [[0.65, 0.23, 0.02], [-0.04, 0.76, 0.08], [-0.06, -0.05, 0.81]]}, {"site": "Zn", "mean": 2.21, "tensor": [[1.88, 0, -0.32], [0, 2.51, 0], [-0.31, 0, 2.24]]}, {"site": "Si", "mean": 2.68, "tensor": [[2.73, 0, 0.01], [0, 2.64, 0], [-0.07, 0, 2.66]]}, {"site": "Te", "mean": -1.16, "tensor": [[-0.94, -0.38, 0.03], [-0.44, -1.18, 0.52], [0.12, 0.44, -1.35]]}, {"site": "S", "mean": -2.03, "tensor": [[-2.02, -0.58, 0.11], [-0.62, -2.16, 0.67], [0.13, 0.52, -1.91]]}], "infrared_active_frequencies_cm-1": [68, 70, 83, 98, 101, 109, 137, 153, 165, 165, 170, 172, 208, 247, 254, 279, 281, 287, 365, 409, 458], "permittivity_that_each_adds": [0.03, 0.07, 0.04, 0.03, 0.0, 0.04, 0.09, 0.13, 0.26, 0.1, 0.01, 0.31, 0.0, 0.06, 0.09, 0.1, 0.01, 0.1, 0.29, 0.27, 0.24], "other_optical_frequencies_cm-1": [], "highest_polar_longitudinal_frequency_cm-1": 477}, "ground_state": {"method": "r²SCAN", "program": "dft", "energy_above_hull_meV_per_atom": 54, "magnetic_order": "none"}, "notes_on_the_results": {"notes": ["The k-mesh may be coarse for the vibrations. It wasn't refined further, since a small error in their forces would change the static permittivity by under 4%.", "The least direct gap is only 1.11 eV in r²SCAN, whose gaps are usually too narrow, so the electronic permittivity and the figures that follow from it may be too large. In our tests r²SCAN's ε∞ was 7% above measurement in GaAs, but 29% in Cu₂O, whose band edge has d states.", "Of the 2.28 that the ions add to the mean permittivity, 0.31 comes from the vibration at 172 cm⁻¹ (kinetic energy 56% Zn and 33% Te), 0.29 from that at 365 cm⁻¹ (83% Si) and 0.27 from that at 409 cm⁻¹ (58% Si and 41% S). The lowest vibration that adds 0.1 or more is at 153 cm⁻¹ (44% Cu, 34% Te and 20% Zn), and adds 0.13. The polar vibrations' mean frequency, weighted by what each adds and taken over inverse squares, is 196 cm⁻¹. That leaves out those under 83 cm⁻¹, which together add only 0.10.", "The lowest optical vibration's kinetic energy is 42% Te, 30% Cu and 24% Zn, and the highest one's 61% Si and 38% S."], "on_the_method": {"known_error": "In our tests against measurements, in r²SCAN, electronic permittivities over 5, in transition metals' compounds, were typically 16% too high (12 crystals), and static ones under 20 in those compounds were 13% off (10, mostly measured at room temperature)."}}, "run_times": {"this_property": ["r²SCAN DFPT Γ-point phonons, permittivity and Born charges with their ground state (8 atoms, 128 k-points, further k-points of its own for the field's response): 2.9 min on 4 vCPUs (AMD EPYC 9R45)."]}}